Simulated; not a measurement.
{"formula": "MgCO3", "space_group": "R-3c", "property": "relaxed structure and formation energy", "method": {"name": "r²SCAN", "program": "dft", "known_error": "On oxides and halides in our tests, it missed measured formation enthalpies by 0.07 eV per atom and volumes by 1% on average. Its competing phases and elements may have used any of our builds. Put on one zero, their energies agreed within 0.13 meV per atom in nine of ten, but about one magnetic run in fifty ended in another state."}, "notes": ["A learned potential took the relaxation's first steps, and DFT finished it. No distortion of lower symmetry was looked for, except any that an order of spins or orbitals brings, so the crystal may be unstable against one.", "The hull is built from a list of measured and predicted phases of these elements, in the same method. Most of those were relaxed by a learned potential and then loosely by DFT, which in a few left the potential's cell as it was.", "The formation energy is relative to hcp Mg, graphite and O₂ molecules.", "The gap in r²SCAN is typically 20 to 30% too narrow, by our tests."], "values": {"formation_energy_eV_per_atom": -2.211, "energy_above_hull_meV_per_atom": 0, "cohesive_energy_eV_per_atom": 5.78, "band_gap_eV": 5.82, "gap_is_direct": false, "least_direct_gap_eV": 6.42, "density_g_per_cm3": 3.02, "volume_Å3_per_atom": 9.28, "magnetic_order": "none", "dimensions_of_bonding": 3, "is_polar": false, "nearest_neighbours_Å": {"C–O": 1.28, "Mg–O": 2.1}, "neighbours": {"Mg": "6 O at 2.10 Å [MgO₆ octahedron]", "C": "3 O at 1.28 Å", "O": "1 C at 1.28 Å and 2 Mg at 2.10 Å"}, "shortest_distances_of_other_pairs_Å": {"Mg–Mg": 3.66}, "lowest_mixture_of_other_formulas": [{"formula": "Mg3O(CO3)2", "space_group": "I-42m", "share_of_atoms": 0.8, "formation_energy_eV_per_atom": -2.234, "structure_is_from": "the Materials Project"}, {"formula": "CO2", "space_group": "Pa-3", "share_of_atoms": 0.2, "formation_energy_eV_per_atom": -1.365, "structure_is_from": "the Materials Project"}], "energy_above_that_mixture_meV_per_atom": -150}, "measured": ["Measured at 297 K: a = 4.635 Å and c = 15.019 Å (Markgraf and Reeder, American Mineralogist 70, 590, 1985; COD 9000971). The relaxed volume is 0.4% smaller. In the measured cell, the relaxed fractional coordinates put every atom within 0.01 Å of its measured place.", "The measured enthalpy of formation is −2.305 eV per atom, at 298 K, from aqueous solubility measurements, taken here to be of the form with space group R-3c (quoted by Alturki, RSC Advances, 2026).", "The measured bulk modulus is 114.7 GPa, an adiabatic modulus, at room temperature, by Brillouin scattering, on a natural single crystal (Yang et al., Earth and Planetary Science Letters, 2014).", "The measured isotropic shear modulus is 69.9 GPa, at room temperature, by Brillouin scattering, on a natural single crystal (Yang et al., Earth and Planetary Science Letters, 2014).", "The measured hardness is 4.33 GPa, a mean Vickers hardness, by microindentation, on a polished section of the mineral (Young, thesis, 1961).", "The measured heat capacity is 15.22 J/(K·mol of atoms), at 298 K (assessed by Robie and Hemingway, U.S. Geological Survey Bulletin 2131, 1995).", "The measured standard entropy is 13.02 J/(K·mol of atoms), at 298 K (assessed by Robie and Hemingway, U.S. Geological Survey Bulletin 2131, 1995).", "The measured thermal conductivity of the lattice is 7.95 W/(m K), with its pores saturated with water, at about 306 K, by measurement on a disk, on a polycrystal (Diment and Pratt, USGS Open-File Report 88-690, 1988).", "The measured highest Raman-active phonon that isn't an LO mode is 1446 cm⁻¹, at room temperature, by Raman scattering, on a single crystal (Liang et al., Minerals, 2023).", "The measured refractive index is 1.51, for light polarised along c, on a powder (Swanson et al., NBS Circular 539, 1957).", "The measured refractive index is 1.7, for light polarised in the basal plane, on a powder (Swanson et al., NBS Circular 539, 1957).", "The measured isotropic chemical shift of its C atoms is 169 ppm, relative to tetramethylsilane, by magic-angle-spinning NMR, on a natural sample (Papenguth et al., American Mineralogist, 1989).", "The measured elastic constants are C₁₂ = 76 GPa, C₃₃ = 157 GPa, C₄₄ = 58.4 GPa and C₆₆ = 93 GPa, at room temperature (quoted by Pennacchioni, thesis, 2022).", "The measured elastic constants are C₁₁ = 260.3 GPa and C₁₃ = 59.6 ± 3.1 GPa, at room temperature, by Brillouin spectroscopy, on a single crystal (Chen et al., Physics of the Earth and Planetary Interiors, 2006).", "A measured enthalpy of formation is usually for about 298 K, and from the elements in their standard states. It includes zero-point motion and the heat that the compound and its elements take up from 0 K, which a calculated formation energy leaves out.", "Measured: cohesive energy 2707.7 kJ/mol (298 K).", "Measured: cohesive energy 2707.7 kJ/mol (enthalpy of atomisation at 298 K).", "Measured: cohesive energy 2725 kJ/mol, or 5.649 eV per atom (standard enthalpy of atomization).", "Measured: density 3.009 g/cm³ (calcite type, 298 K, X-ray density).", "Measured: density 3.037 g/cm³ (magnesite).", "Measured: density 3.009 g/cm³ (298 K, X-ray).", "Measured: formation enthalpy -1095.8 kJ/mol (298 K).", "Measured: formation enthalpy -1115 kJ/mol (298 K).", "Measured: formation enthalpy -1112 kJ/mol (298 K).", "Measured: volume 9.32 Å³/atom (diffraction).", "Measured: volume 9.31 Å³/atom (297 K, diffraction)."], "structure": {"cell": {"a": 4.636, "c": 14.949}, "sites": [["Mg", "6b", 0, 0, 0], ["C", "6a", 0, 0, 0.25], ["O", "18e", 0.277, 0, 0.25]], "relaxed_in": "r²SCAN", "before_relaxation": {"source": "a measured one from the Crystallography Open Database", "space_group": "R-3c", "cell": {"a": 4.635, "c": 15.019}, "sites": [["Mg", "6b", 0, 0, 0], ["C", "6a", 0, 0, 0.25], ["O", "18e", 0.2778, 0, 0.25]]}}, "notes_on_the_results": {"notes": ["Through its 6 O, Mg shares corners with 6 Mg (Mg–O–Mg 121°) and 6 C. Through its 3 O, C shares corners with 6 Mg.", "Learned potentials relaxed some other structures of this formula and put them higher, and DFT didn't calculate them, so one may still be lower. The nearest are in space groups P321 and Pnma, and are estimated to lie about 30 and 40 meV per atom higher.", "The relaxed crystal is itself among the listed phases, one from the Materials Project, and the Materials Project or the COD lists a sample in its space group.", "No moments survive from a start with parallel spins.", "The band gap is indirect, from a point near k = (0.31, 0.31, 0) to a point near k = (0, 0, 1). The least direct gap lies at a point near k = (0.02, 0.02, 0.67). Here k is in the reciprocal axes of the conventional cell."]}, "run_times": {"relaxation_and_ground_state": ["r²SCAN single point, 2 runs (10 atoms): 4 s (448 k-points) and 6 s (100 k-points, spin-polarised) on 4 vCPUs (AMD EPYC).", "r²SCAN relaxation (10 atoms, 100 k-points, 6 steps): 4 s on 4 vCPUs (AMD EPYC).", "r²SCAN single point with band energies, 3 runs (10 atoms, 100 k-points): from 4 s (bands at 11 k-points) to 9 s (bands at 92 k-points) on 4 vCPUs (AMD EPYC), summing to 19 s.", "Together these used 2.2 vCPU-minutes."]}}